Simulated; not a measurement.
{"material": "amorphous C₉₁H₉ at 3.035 g/cm³", "family": "covalent amorphous films", "design": {"base": "C", "second": "H", "second_percent": 9, "third": null, "third_percent": 0, "fourth": null, "fourth_percent": 0, "packing": 92}, "nominal_atomic_percent": {"C": 91.0, "H": 9.0}, "method": "One cell of this glass, which learned potentials quenched from the melt and DFT then relaxed. One cell's values scatter about the glass's. Springs hindered gas molecules from forming while it was hot, and where there is Si they also hinder any O from bonding to C or H. The density is an input. So fast a quench leaves far more dangling bonds than a real film has, and the composition may really crystallise or unmix. VASP then calculated the cells in r²SCAN+rVV10 at one k-point, without spin. A cell counts as relaxed if no force is over 0.15 eV/Å. A learned potential proposes how the ions follow a strain or a field, and directions in which it slides are pinned. That can leave one cell's modulus a fifth too high. The moduli are Voigt's averages, an upper bound. Neighbours are counted within 0.4 Å of the sum of their covalent radii but not across four-membered rings, and their means are over the atoms other than hydrogen. The mean bond length averages each kind of bond's median, and leaves out bonds to hydrogen. The formation energy is from the elements' crystals and molecules, whose runs had their own cutoff and k-meshes, with no correction. The electrons' responses are plain r²SCAN's. The spectrum is of independent electrons on a finer mesh, with the empty bands raised by HSE06's shift. The index is at 633 nm, from ε∞ in a finite field, with that spectrum's dispersion. A defect's absorption can pull a cell's index below √ε∞.", "check_against_measurements": {"summary": "Against measurements on deposited films, at their measured densities, this method's mean error, and its root-mean-square error in a change, were: Young's modulus 15% high and 31% (9 cases, and 4 with no value); index 31% high and 76% (10 cases, and 7 with no value); dielectric constant κ 4% low and 23% (13 cases, and 1 with no value). Over amorphous materials of all sorts, they were 1% high and 2% for 50 bond lengths, and 1% high and 13% for 53 coordination numbers. The index did no better than predicting no change. No formation energy or thermal conductivity was compared.", "properties": {"Young's modulus": {"bar": "missed, with an error in a change of 31%, against a bar of 22% and 143% for predicting no change", "least_change_taken_as_resolved": "37%"}, "dielectric constant κ": {"bar": "missed, with an error in a change of 23%, against a bar of 15% and 40% for predicting no change", "least_change_taken_as_resolved": "27%"}, "mean bond length": {"bar": "missed, with an error in a change of 2.7% among films, against a bar of 2% and 22% for predicting no change", "least_change_taken_as_resolved": "4%"}, "mean coordination number": {"bar": "missed, with an error in a change of 13% (15% among films), against a bar of 10% and 69% for predicting no change", "least_change_taken_as_resolved": "17%"}}, "failed": {"refractive index": "an error in a change of 76%, against a bar of 3.5% and 18% for predicting no change"}}, "atoms_in_the_cell": {"C": 100, "H": 10}, "density_g_per_cm3": 3.035, "youngs_modulus_gpa": 672.9, "mean_coordination": 3.76, "mean_bond_length_angstrom": 1.518, "formation_energy_ev_per_atom": 0.536, "pressure_gpa": 12.793, "bulk_modulus_gpa": 340.905, "shear_modulus_gpa": 287.313, "failures": [], "structure_from_the_learned_potential": {"cubic_cell_side_angstrom": 8.718, "positions_angstrom": {"C": [[4.302, 6.476, 3.45], [8.426, 1.812, 5.433], [5.917, 8.358, 8.315], [3.052, 3.026, 1.42], [5.809, 6.395, 3.572], [1.654, 1.446, 6.966], [7.181, 7.91, 7.746], [4.545, 4.728, 0.054], [6.331, 5.78, 1.336], [8.1, 6.599, 3.04], [6.51, 4.979, 3.853], [4.447, 3.627, 3.395], [7.123, 3.512, 1.285], [2.002, 3.591, 4.018], [5.01, 8.159, 5.252], [8.693, 2.713, 3.226], [3.935, 7.176, 5.875], [1.397, 1.201, 1.252], [3.987, 6.51, 7.224], [8.022, 0.229, 1.78], [0.039, 5.304, 0.949], [8.634, 8.08, 8.265], [6.994, 2.199, 8.009], [5.266, 0.449, 7.418], [4.994, 5.451, 7.488], [4.968, 4.575, 6.168], [2.676, 7.981, 6.431], [6.269, 2.232, 4.201], [8.002, 6.709, 7.537], [5.783, 0.475, 6.099], [1.945, 2.557, 7.971], [6.36, 8.715, 3.331], [8.457, 7.956, 3.989], [3.514, 0.86, 0.235], [2.624, 5.501, 1.989], [4.983, 5.474, 1.248], [8.233, 5.415, 8.246], [1.739, 6.451, 2.38], [3.449, 3.871, 4.235], [3.046, 4.686, 8.547], [8.116, 6.521, 6.067], [4.029, 1.167, 7.579], [5.251, 3.124, 6.443], [6.567, 8.21, 1.935], [4.658, 0.789, 1.174], [2.944, 0.739, 6.507], [4.0, 5.735, 2.228], [5.875, 3.718, 3.774], [5.853, 1.96, 5.633], [0.278, 7.909, 1.104], [7.916, 5.379, 3.905], [5.017, 3.324, 8.68], [4.73, 1.564, 2.276], [8.464, 2.91, 1.748], [7.826, 3.077, 5.93], [0.357, 0.728, 7.513], [1.608, 5.394, 6.84], [8.661, 1.55, 1.111], [5.626, 8.554, 0.928], [8.296, 0.67, 6.302], [1.447, 3.479, 5.441], [0.772, 3.95, 0.983], [7.164, 8.575, 6.324], [7.807, 0.401, 3.333], [0.357, 6.49, 1.835], [4.05, 2.768, 2.302], [1.525, 7.636, 5.544], [1.174, 1.99, 5.614], [0.08, 4.104, 5.949], [3.658, 4.724, 5.4], [6.66, 2.714, 6.661], [1.253, 8.332, 4.232], [4.297, 2.726, 7.526], [2.485, 1.93, 0.559], [0.956, 6.322, 5.798], [2.857, 8.182, 0.412], [7.813, 1.771, 3.993], [1.75, 1.189, 4.464], [8.568, 5.388, 5.219], [6.157, 7.57, 4.432], [2.309, 4.285, 1.176], [2.129, 7.806, 2.914], [6.71, 6.732, 2.351], [7.35, 4.938, 0.76], [8.41, 1.91, 8.36], [3.652, 7.926, 3.223], [3.584, 6.128, 4.788], [1.438, 2.306, 3.45], [5.396, 1.109, 3.483], [3.184, 1.12, 4.995], [4.198, 0.258, 4.259], [0.671, 3.282, 8.286], [2.826, 7.367, 7.872], [2.955, 3.533, 7.503], [7.501, 7.59, 5.213], [6.289, 2.883, 0.263], [1.668, 8.499, 1.384], [2.458, 4.252, 6.259], [2.605, 5.928, 7.756], [0.396, 4.512, 7.394]], "H": [[4.089, 8.217, 2.299], [5.775, 5.003, 5.607], [3.563, 2.136, 4.987], [6.523, 3.649, 2.185], [8.534, 3.741, 3.624], [3.548, 7.559, 0.963], [6.004, 5.813, 7.602], [1.704, 1.839, 2.422], [1.558, 4.441, 3.513], [2.55, 6.219, 4.499]]}}, "structure_relaxed_by_dft": {"cubic_cell_side_angstrom": 8.718, "positions_angstrom": {"C": [[4.325, 6.489, 3.463], [8.425, 1.807, 5.41], [5.881, 8.349, 8.295], [3.316, 3.058, 1.225], [5.825, 6.375, 3.579], [1.646, 1.454, 6.954], [7.133, 7.891, 7.714], [4.54, 4.757, 0.019], [6.33, 5.776, 1.316], [8.109, 6.593, 3.024], [6.492, 4.96, 3.874], [4.451, 3.572, 3.445], [7.119, 3.509, 1.309], [2.005, 3.62, 4.031], [5.021, 8.157, 5.271], [8.711, 2.721, 3.226], [3.94, 7.183, 5.871], [1.389, 1.175, 1.104], [3.992, 6.516, 7.204], [8.01, 0.223, 1.759], [0.071, 5.305, 0.954], [8.556, 8.057, 8.233], [6.941, 2.24, 8.075], [5.261, 0.459, 7.406], [5.008, 5.45, 7.478], [4.971, 4.582, 6.175], [2.674, 7.981, 6.436], [6.28, 2.218, 4.199], [7.985, 6.698, 7.538], [5.798, 0.482, 6.089], [1.95, 2.562, 7.95], [6.371, 8.694, 3.335], [8.462, 7.948, 3.985], [3.526, 0.849, 0.212], [2.667, 5.531, 1.962], [4.996, 5.456, 1.244], [8.234, 5.408, 8.251], [1.75, 6.5, 2.453], [3.454, 3.896, 4.244], [3.04, 4.735, 8.503], [8.118, 6.501, 6.059], [4.018, 1.174, 7.557], [5.26, 3.136, 6.457], [6.566, 8.189, 1.929], [4.654, 0.752, 1.177], [2.939, 0.738, 6.51], [3.998, 5.761, 2.212], [5.879, 3.706, 3.804], [5.87, 1.973, 5.639], [0.24, 7.909, 1.041], [7.92, 5.384, 3.896], [4.795, 3.276, 0.095], [4.725, 1.52, 2.316], [8.488, 2.914, 1.76], [7.842, 3.047, 5.972], [0.317, 0.746, 7.512], [1.596, 5.391, 6.832], [8.653, 1.572, 1.109], [5.592, 8.508, 0.921], [8.287, 0.676, 6.294], [1.443, 3.489, 5.435], [0.815, 3.947, 0.979], [7.159, 8.569, 6.305], [7.815, 0.384, 3.324], [0.379, 6.511, 1.844], [4.081, 2.693, 2.373], [1.472, 7.667, 5.6], [1.176, 1.99, 5.595], [0.07, 4.091, 5.957], [3.664, 4.733, 5.41], [6.648, 2.714, 6.696], [1.25, 8.329, 4.25], [4.271, 2.734, 7.507], [2.524, 1.938, 0.523], [0.938, 6.314, 5.792], [2.834, 8.186, 0.353], [7.83, 1.755, 3.983], [1.773, 1.2, 4.447], [8.571, 5.389, 5.2], [6.162, 7.552, 4.443], [2.388, 4.322, 1.106], [2.156, 7.615, 3.232], [6.719, 6.722, 2.356], [7.368, 4.922, 0.733], [8.391, 1.948, 8.372], [3.651, 7.888, 3.315], [3.611, 6.124, 4.805], [1.495, 2.333, 3.416], [5.398, 1.07, 3.515], [3.195, 1.117, 5.004], [4.223, 0.248, 4.288], [0.675, 3.285, 8.287], [2.862, 7.361, 7.846], [2.944, 3.544, 7.463], [7.504, 7.577, 5.206], [6.202, 2.801, 0.361], [1.553, 8.578, 0.984], [2.449, 4.264, 6.243], [2.599, 5.941, 7.727], [0.401, 4.518, 7.394]], "H": [[3.882, 8.248, 2.325], [5.773, 5.023, 5.612], [3.579, 2.128, 5.005], [6.576, 3.705, 2.219], [8.543, 3.731, 3.657], [3.418, 7.561, 1.016], [6.014, 5.823, 7.583], [1.939, 2.092, 2.48], [1.573, 4.478, 3.501], [2.572, 6.225, 4.536]]}}, "run_times": ["melt and quenches on learned NEPs in LAMMPS, and an anneal on PET-MAD-S 1.6, 6 runs (108 to 110 atoms): 6,475 to 7,751 s each on 4 vCPUs (AMD EPYC).", "r²SCAN+rVV10 relaxation in VASP, 5 runs (108 to 110 atoms): 285 to 492 s each on 16 vCPUs (AMD EPYC).", "r²SCAN response to a field in VASP, 2 runs (108 to 109 atoms): 639 to 657 s each on 16 vCPUs (AMD EPYC, Intel Xeon).", "r²SCAN+rVV10 force constants in VASP, with no result: 341 s on 16 vCPUs (AMD EPYC).", "r²SCAN+rVV10 elastic constants in VASP, 5 runs (108 to 110 atoms): 563 to 828 s each on 16 vCPUs (AMD EPYC, Intel Xeon).", "HSE06 levels in VASP, 4 runs (108 to 110 atoms): 57 to 258 s each on 16 vCPUs (AMD EPYC, Intel Xeon).", "r²SCAN optical spectrum in VASP, 4 runs (108 to 110 atoms): 280 to 516 s each on 16 vCPUs (AMD EPYC).", "r²SCAN+rVV10 force constants in VASP (109 atoms): 329 s on 16 vCPUs (Intel Xeon).", "r²SCAN response to a field in VASP, with no result, 2 runs: 34 to 49 s each on 16 vCPUs (Intel Xeon)."]}